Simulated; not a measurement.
{"formula": "Ba2Ir3Al9", "space_group": "C2/c", "property": "orbital make-up of the electronic states", "method": {"name": "r²SCAN, with Löwdin's projections of the states", "program": "our DFT code", "known_error": "In our tests on 61 crystals, our DFT code and VASP agreed within 0.05 eV on a centre and 1 point on a share nine times in ten, but another choice of orbitals often changes a share by 10 to 60% of itself, and typically moves a centre by 0.1 eV, or by 0.3 for an early metal's d and 0.7 for a metal's p."}, "notes": ["Our DFT code projects the states on free atoms' orbitals, made orthogonal by Löwdin's method, and our own script averages over energy, so counts and shares are approximate.", "A shell's centre is the mean energy of the middle 80% of its filled states, over all its element's atoms, and its marks are the means around their 10% and 90% points. Its count includes its share of the bonds, so a formally empty shell has one too.", "Energies are from the Fermi level, and states are counted down to −12 eV, or −17 for Ba 5p and Al 3p. A shell may have gaps between its marks, so its centre is a mean and needn't be a level. Weight in a distant band can pull a mark far out, and the centre too.", "Densities of states are of both spins, and are converged to about 5%, except beside narrow peaks and in dips. Those at the Fermi level are averaged over about 0.1 eV, so beside a steep edge they take in its tail.", "The rest of the states lies in shells that aren't named, such as most elements' outer s, or in no orbital, as between the atoms. Most metals' empty p shells aren't projected on, so their neighbours' counts and shares take in part of that weight.", "The empty d shell of Ba is projected on for the shares, and not for the counts.", "The d shell of Ba is wide enough to take in part of the neighbours' states, so its weight at the Fermi level can be too high.", "These states are calculated without spin–orbit coupling, which would split Ba 5p and Ir 5d."], "caution": "The crystal's structure or ground state is in some doubt; see the notes after the results.", "structure": {"cell": {"a": 13.428, "b": 7.661, "c": 11.147, "beta": 114.31}, "sites": [["Ba", "8f", 0.1698, 0.0856, 0.248], ["Ir", "4c", 0.25, 0.25, 0], ["Ir", "8f", 0.0839, 0.2481, 0.5007], ["Al", "4e", 0, 0.3803, 0.25], ["Al", "8f", 0.0627, 0.088, 0.9354], ["Al", "8f", 0.0923, 0.4165, 0.0325], ["Al", "8f", 0.0984, 0.3153, 0.7484], ["Al", "8f", 0.2262, 0.4199, 0.443]], "relaxed_in": "r²SCAN", "starting_structure": "a calculated one from the Alexandria database"}, "values": {"filled_shells": {"Ba 5p": {"electrons_per_atom": 5.9, "centre_eV": -13.05, "lower_mark_eV": -13.3, "upper_mark_eV": -9.8}, "Ir 5d": {"electrons_per_atom": 8.2, "centre_eV": -2.85, "lower_mark_eV": -4.7, "upper_mark_eV": -1.4}, "Al 3p": {"electrons_per_atom": 2.2, "centre_eV": -3.3, "lower_mark_eV": -8.3, "upper_mark_eV": -0.6}}, "states_at_the_fermi_level_per_eV_per_atom": 0.34, "mean_states_per_eV_per_atom_in_ranges_from_the_fermi_level": {"−1.5 to 0 eV": 0.5, "−0.3 to 0 eV": 0.31, "0 to 0.3 eV": 0.41, "0 to 1.5 eV": 0.19}, "shares_at_the_fermi_level_percent": {"Al 3p": 50, "Ba 5d": 20, "Ir 5d": 18, "the rest": 12}, "states_at_the_fermi_level_per_eV_per_atom_of_its_element": {"Ba 5d": 0.48, "Ir 5d": 0.29, "Al 3p": 0.27}}, "ground_state": {"method": "r²SCAN", "program": "our DFT code", "energy_above_hull_meV_per_atom": 76, "magnetic_order": "none"}, "notes_on_the_results": {"notes": ["Within 1.5 eV of the Fermi level the density of states, per eV and atom and averaged over about 0.1 eV, is highest (0.66) at −0.65 eV. Within 1.5 eV of the Fermi level it is lowest (0.023) at +1.35 eV.", "The remaining notes are on the crystal's structure and ground state.", "Another structure of this formula, one built by analogy with a form of Ca₂Ir₃Al₉, in space group Cmcm, lies 28 meV per atom below the crystal."]}, "run_times": {"this_property": ["Our DFT code, r²SCAN single point with density of states, 2 runs (28 atoms, 6×6×6 k-mesh, 11×11×11 k-mesh for the density of states): 3.4 min each on 16 vCPUs (Intel Xeon).", "Of these, the runs added for the analysis of the shells (methods run: r²SCAN) used 54 vCPU-minutes.", "Of these, the runs added for the analysis of the Fermi level (methods run: r²SCAN) used 55 vCPU-minutes.", "A calculation may also rest on runs that weren't added for it."]}}